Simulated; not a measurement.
{"material": "amorphous Si₆₈La₂₁Al₁₁ oxynitride with 33% N", "family": "silicate, aluminate and oxynitride glasses", "design": {"Al": 11, "Mg": 0, "Sr": 0, "La": 21, "Y": 0, "Sc": 0, "Ta": 0, "Ti": 0, "nitrogen": 33}, "nominal_atomic_percent": {"Si": 26.36, "La": 8.14, "Al": 4.26, "O": 41.02, "N": 20.21}, "method": "A learned potential (a NEP fitted to r²SCAN) cooled 16 melts of about 399 atoms from 3979 K at 7 K/ps in LAMMPS. Anions were kept from pairing in the melts, and any percentage of N in the name is of the anions. The densities and neighbours are the potential's, at 300 K, over the 16 that stayed amorphous. The mean coordination counts the anions around a cation, which lie within 2.4 Å of Al, 3.2 Å of La and 2.1 Å of Si, or 0.1 Å more for nitrogen. The neighbours are counted in the same way. The rest are means over small cells, which the potential quenched faster. r²SCAN in the DFT code relaxed the atoms without spin, in a cell whose volume the potential had set, and HSE06 was run on the result. A gap lies between a cell's highest filled and lowest empty levels at Γ, so tail and defect states count. The formation energy is from the elements' crystals and O₂ and N₂ molecules, with no correction. The quench is many orders of magnitude faster than any real melt's, and the glass has no hydrogen or pores, so a deposited film may be denser or lighter. This composition may crystallise, unmix or lose nitrogen when it is really melted.", "check_against_measurements": {"summary": "This method's density was compared with 56 measurements on bulk silicate, aluminate and oxynitride glasses, of which 23 were new after the potential's last refit. It was 4% low on average and 11% low at worst, in the only glass with Ta, and a change between two glasses was off by 3.7% (root mean square). Only one glass had Ti, and every one with nitrogen also had Mg, Sr, Sc, Y or La. The number density is the same quantity over the known mean mass, so it has the same errors. No deposited film was compared, and nor was any gap, formation energy or coordination number.", "properties": {"density": {"bar": "met", "least_change_taken_as_resolved": "8%"}, "number density": {"bar": "met", "least_change_taken_as_resolved": "8%"}}}, "density_g_per_cm3": {"mean": 3.621, "standard_error": 0.012}, "atoms_per_nm3": {"mean": 74.554, "standard_error": 0.188}, "mean_coordination": {"mean": 4.652, "standard_error": 0.011}, "formation_energy_ev_per_atom": {"mean": -2.437, "standard_error": 0.014}, "r2scan_gap_ev": {"mean": 3.283, "standard_error": 0.137}, "hse06_gap_ev": {"mean": 4.419, "standard_error": 0.079}, "each_glass_density_g_per_cm3": [3.505, 3.578, 3.661, 3.624, 3.688, 3.634, 3.594, 3.596, 3.664, 3.611, 3.681, 3.637, 3.673, 3.614, 3.57, 3.612], "neighbours": {"Al": {"O": {"number": 2.783, "distance_angstrom": 1.801}, "N": {"number": 1.357, "distance_angstrom": 1.886}}, "La": {"O": {"number": 5.237, "distance_angstrom": 2.59}, "N": {"number": 1.784, "distance_angstrom": 2.706}}, "Si": {"O": {"number": 2.209, "distance_angstrom": 1.651}, "N": {"number": 1.795, "distance_angstrom": 1.726}}}, "small_cells": {"asked": 6, "relaxed": 6, "with_hse06": 6, "whose_relaxation_ended_early": 0, "with_crystalline_order": 0}, "run_times": ["a learned potential's quench at 7 K/ps in LAMMPS, 4 melts to a run, 4 runs (397 to 400 atoms): 4,510 to 5,756 s each on 4 vCPUs (AMD EPYC).", "a learned potential's quench of 6 small cells in LAMMPS (80 atoms): 226 s on 4 vCPUs (AMD EPYC).", "r²SCAN relaxation, 6 runs (80 atoms): 35 to 79 s each on 16 vCPUs (AMD EPYC, Intel Xeon).", "r²SCAN single point, 6 runs (80 atoms): 6 to 13 s each on 16 vCPUs (AMD EPYC, Intel Xeon).", "HSE06 single point, 6 runs (80 atoms): 18 to 56 s each on 16 vCPUs (AMD EPYC, Intel Xeon)."]}